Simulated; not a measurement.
{"formula": "Sr2CrAmO6", "space_group": "P2_1/c", "property": "refractive index and optical absorption", "method": {"name": "r²SCAN+U by independent particles, moved to HSE06's gap, without excitons, local fields, phonons or spin–orbit coupling", "program": "dft", "known_error": "We have no test on magnets, and in our tests on 54 other crystals with direct gaps over 1.2 eV, it missed the refractive index measured below the gap by 3% on average."}, "notes": ["Spin–orbit coupling, which is left out, splits a partly filled f shell, and may change the gap and this spectrum markedly.", "The onsets share the error of HSE06's gap. We have no test on such magnets, and in our tests on four magnetic dioxides of actinides HSE06 missed the measured gap by 0.3 eV on average.", "Coordinates of k are in the reciprocal axes of the conventional cell.", "The remaining notes are on the crystal's structure and ground state.", "Nearly all the compounds of Am from which the hull is built are copies of like elements' compounds, so a missing competing phase is likelier than usual.", "A partly filled 5f shell has several states in r²SCAN, and a calculation can end in one that is up to 0.1 eV per atom above the lowest, with another gap and another ranking of the magnetic orders. In our tests against measurement, r²SCAN bound trivalent americium too weakly, by about 0.8 eV for each Am atom, and tetravalent by 0.4. So it can make americium divalent where it really isn't.", "The ground state's moments on americium are the spins alone, without the orbital moments that spin–orbit coupling brings. In trivalent americium, the usual kind, the orbital moment cancels the spin, so americium may really have no moment.", "r²SCAN puts the filled 5f levels of americium too high and the empty ones too low, so the real gap may be much wider than r²SCAN's, as it was by 1.5 to 2 eV in our tests of three dioxides.", "r²SCAN+U can choose the wrong magnetic order, or give one to a crystal that really has none."], "caution": "Some of these results are doubtful; see the notes after them.", "values": {"refractive_index_at_long_wavelengths": 2.51, "electronic_permittivity": 6.31, "refractive_index_at_589_nm": 3.42, "refractive_index_at_589_nm_by_polarisation": {"at 59° from c": 3.36, "at 24° from a": 3.42, "along b": 3.46}, "birefringence_at_long_wavelengths": 0.009, "birefringence_at_589_nm": 0.1, "abbe_number": null, "onset_of_direct_absorption_at_1_per_μm_eV": 1.86, "onset_above_band_gap_eV": 0.04, "onset_of_direct_absorption_at_10_per_μm_eV": 1.94, "direct_absorption_at_589_nm_per_μm": 22, "efficiency_of_an_ideal_solar_cell_0.5_μm_thick_by_direct_absorption_percent": 25.2}, "structure": {"cell": {"a": 5.726, "b": 5.728, "c": 9.884, "beta": 125.16}, "sites": [["Sr", "4e", 0.2425, 0.0288, 0.7486], ["Cr", "2a", 0, 0, 0], ["Am", "2d", 0.5, 0, 0.5], ["O", "4e", 0.1705, 0.2253, 0.4632], ["O", "4e", 0.2365, 0.7088, 0.463], ["O", "4e", 0.3108, 0.0135, 0.2408]], "relaxed_in": "r²SCAN+U (U = 1 eV on Cr)", "starting_structure": "a guess, made by putting other elements into another crystal's structure, with its cell estimated from like compounds, by learned potentials and a fit to DFT's volumes"}, "ground_state": {"method": "r²SCAN+U", "program": "dft", "energy_above_hull_meV_per_atom": 22, "magnetic_order": "ferromagnetic"}, "notes_on_the_results": {"notes": ["Every transition is moved up by 1.05 eV, which makes the least direct gap 1.84 eV, as in HSE06. The band gap in HSE06 is 1.82 eV, and without phonons nothing is absorbed between the two.", "The transition across r²SCAN+U's least direct gap, at a point near k = (0.06, 0, −0.45), is weak: its Kane energy 2|p|²/m is 0.03 eV, as a mean over polarisations. No transition at that point up to 3.0 eV higher has a mean Kane energy of 1 eV. But absorption is strong just above that gap, so the transition across the least direct gap doesn't describe the edge.", "The polarisations' onsets lie close together: their spread, from where one reaches 1 per μm to where all do, is 0.02 eV.", "Up to 9 eV, the mean ε₂, smoothed by 0.1 eV, has peaks of 8.1 at 2.3 eV, 2.6 at 3.7 eV, 4.0 at 5.5 eV and 4.7 at 7.5 eV.", "Light of 589 nm lies above the direct gap, so the index there is the real part of a complex one, which we haven't tested and which can change fast with the wavelength. The mean index doesn't rise from 656 nm to 486, where it is 3.51 and 1.98, so it has no Abbe number.", "Sunlight (AM1.5G) offers 19.2 mA/cm² above the band gap of 1.82 eV, of which a film 500 nm thick on a mirror, with no reflection at its front, absorbs 18.0. With only the radiative loss of a perfect absorber with that gap, a film's efficiency would be 25.2%. That is as uncertain as the absorption near the edge.", "The shift exceeds the gap that it corrects, so the strength of the absorption near the edge is uncertain. Where that absorption is strong, the index is uncertain too, even at long wavelengths. In a magnet one shift for all transitions is crude, and those within an ion's own shell, which colour many such crystals, are missing. With Am, spin–orbit coupling could lower the edge by anything from almost nothing to about 1.2 eV, and no value from this spectrum is corrected for that. If p, d or f levels of Am form a band edge, spin–orbit coupling mixes them, which can brighten a weak or forbidden transition, though not one that parity forbids. r²SCAN+U misplaces the f levels of Am, so the transitions from or to them are unreliable."]}, "run_times": {"this_property": ["HSE06 single point with band energies, 2 runs (20 atoms, 36 k-points, bands at 13 k-points, spin-polarised): 10 to 11 min each on 16 vCPUs (Intel Xeon).", "PBEsol+U single point, 2 runs (20 atoms, 12 k-points, spin-polarised): 20 to 24 s each on 4 vCPUs (Intel Xeon).", "PBEsol+U search for the lowest filling of the orbitals (20 atoms, 12 k-points, spin-polarised, light settings): 4.5 min on 4 vCPUs (Intel Xeon).", "r²SCAN+U single point with independent-particle optics, 2 runs (20 atoms, 150 k-points, spin-polarised): 83 s (1 k-point for the optics, 80 empty bands) and 20 min (113 empty bands, k·p interpolation between the k-points) on 16 vCPUs (Intel Xeon).", "Together these used 12 vCPU-hours."]}}